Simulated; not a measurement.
{"material": "amorphous Ga₀.₉Sc₀.₁O₀.₉₁N₀.₃₉ on 4H-SiC", "family": "amorphous insulators on GaN and silicon carbide", "design": {"channel": "4H-SiC", "host": "Ga", "guest": "Sc", "share": 0.1, "nitrogen": 0.3}, "what": "one cell of amorphous Ga₀.₉Sc₀.₁O₀.₉₁N₀.₃₉", "formula": "Ga50Sc6N22O51", "method": "Quenched from the melt with the learned potential PET-MAD, which also gave the vibrations, and relaxed with its cell in r²SCAN (our DFT code). The gap with vibrations is from one snapshot, so its difference from the gap at rest is noisy. A gap is at Γ. It passes over one filled level for every 20 anions, and up to as many empty ones that are spread over fewer than ten atoms. The optical permittivity is from r²SCAN in VASP.", "check_against_measurements": {"summary": "Barriers for holes were compared with 18 photoemission values from three groups, mostly of simple oxides on GaN. A change of insulator within one group's values was 0.63 eV off, against 1.03 eV for predicting no change, but among the metal oxides alone it was hardly better than predicting no change. Barriers for electrons failed the same check (1.6 eV off, no better than no change), and oxynitrides, the interface's own dipole and the other properties are unchecked.", "properties": {"barrier for holes": {"bar": "missed, with an error in a change of 0.63 eV, where 0.5 was allowed and predicting no change gives 1.03", "least_change_taken_as_resolved": "0.65 eV"}}, "failed": {"barrier for electrons": "an error in a change of 1.63 eV, against a bar of 0.50 and 1.60 for predicting no change"}}, "known_limit": "Against 12 measured cases on GaN and SiC, ten of this method's conduction edges were within about 0.8 eV, as often high as low. MgO's was about 3 eV too low, and that of an oxide of Al and Ti 1.5 eV too high. So a change in the barrier for electrons between insulators was no better than predicting none.", "caveats": ["By our own rule, a cell is partly crystallised if its cations' strongest Bragg peak is over half a perfect crystal's. Glassy ones have 0.15 to 0.4 of it, and some lie between.", "The hybrid's gaps of these glasses can miss those of real films by about 2 eV either way. Silica's is 9.9 eV against a measured 8.9 (Afanas'ev and Stesmans, 2000), and MgO's barriers on GaN are 2.3 eV for holes and 0.1 for electrons, against a measured 1.2 and 2.8 (Supardan and colleagues, 2019)."], "quench_ps": 13.8, "partly_crystallised": false, "density_g_cm3": 4.79, "optical_permittivity_zz": 3.992, "gap_ev": {"r2scan": 2.043, "hse06": 2.971, "dielectric_dependent_pbe0": 3.699, "dielectric_dependent_pbe0_with_vibrations": 3.454}, "cations": {"Ga": {"anions_around": 4.1, "median_bond_angstrom": 1.899}, "Sc": {"anions_around": 5.0, "median_bond_angstrom": 2.089}}, "largest_force_left_ev_angstrom": 0.026, "structure_from_learned_potential": {"lattice_angstrom": [[11.94, 0.0, 0.0], [0.0, 11.94, 0.0], [0.0, 0.0, 11.94]], "sites_fractional": [["O", 0.5406, 0.385, 0.2743], ["O", 0.2796, 0.2683, 0.5831], ["Ga", 0.4157, 0.2688, 0.5063], ["N", 0.077, 0.5232, 0.2767], ["O", 0.3333, 0.9596, 0.3091], ["Ga", 0.0346, 0.0432, 0.4536], ["O", 0.3942, 0.2063, 0.3546], ["O", 0.2343, 0.7387, 0.3511], ["O", 0.8387, 0.2563, 0.9057], ["Ga", 0.2746, 0.1048, 0.3052], ["O", 0.4932, 0.277, 0.097], ["Ga", 0.8098, 0.363, 0.7981], ["O", 0.6848, 0.942, 0.0723], ["Ga", 0.8408, 0.9839, 0.0459], ["O", 0.0424, 0.1664, 0.9784], ["Ga", 0.7575, 0.5366, 0.0114], ["O", 0.4408, 0.972, 0.9756], ["Ga", 0.1331, 0.4684, 0.8563], ["Ga", 0.1721, 0.1144, 0.0387], ["O", 0.3566, 0.6664, 0.5543], ["Ga", 0.1495, 0.6649, 0.2432], ["Ga", 0.806, 0.6452, 0.7599], ["Ga", 0.3593, 0.8338, 0.9127], ["Ga", 0.565, 0.7247, 0.7861], ["O", 0.3031, 0.1977, 0.0142], ["N", 0.1535, 0.1082, 0.1974], ["Ga", 0.3465, 0.644, 0.4014], ["N", 0.5161, 0.5514, 0.8123], ["N", 0.9546, 0.1207, 0.3262], ["Ga", 0.0145, 0.6367, 0.004], ["Ga", 0.0773, 0.4335, 0.1358], ["N", 0.7765, 0.51, 0.8505], ["O", 0.8653, 0.4903, 0.4094], ["N", 0.7819, 0.7393, 0.2535], ["O", 0.0861, 0.4822, 0.5509], ["N", 0.8757, 0.372, 0.6407], ["O", 0.5181, 0.067, 0.1963], ["O", 0.1909, 0.0965, 0.4359], ["Ga", 0.1211, 0.8361, 0.0249], ["Ga", 0.6403, 0.4885, 0.7447], ["Ga", 0.0042, 0.4508, 0.6788], ["Ga", 0.6762, 0.0652, 0.1793], ["O", 0.7686, 0.981, 0.7116], ["Ga", 0.2727, 0.2758, 0.7449], ["Sc", 0.1861, 0.9829, 0.7902], ["Ga", 0.0252, 0.001, 0.2307], ["Ga", 0.0552, 0.2251, 0.2587], ["N", 0.7203, 0.5806, 0.6315], ["O", 0.9823, 0.3134, 0.1511], ["O", 0.277, 0.583, 0.1983], ["N", 0.3083, 0.8707, 0.7733], ["O", 0.7539, 0.9982, 0.3002], ["N", 0.7755, 0.1461, 0.5211], ["Sc", 0.5844, 0.6941, 0.2373], ["Ga", 0.2678, 0.5929, 0.0451], ["Ga", 0.7254, 0.857, 0.3506], ["O", 0.1765, 0.1581, 0.7755], ["O", 0.9385, 0.9515, 0.5353], ["O", 0.9529, 0.6828, 0.44], ["O", 0.868, 0.6464, 0.0463], ["Sc", 0.2487, 0.5407, 0.6012], ["N", 0.6107, 0.5741, 0.0916], ["Ga", 0.1608, 0.2379, 0.4939], ["N", 0.9116, 0.7508, 0.6966], ["Ga", 0.9064, 0.7676, 0.1598], ["Ga", 0.6553, 0.7127, 0.5555], ["Ga", 0.5562, 0.8709, 0.0185], ["N", 0.4115, 0.2793, 0.8252], ["Ga", 0.225, 0.8846, 0.4025], ["Sc", 0.7685, 0.1057, 0.8337], ["N", 0.7548, 0.8344, 0.5053], ["Ga", 0.9098, 0.7929, 0.5419], ["O", 0.5215, 0.1907, 0.5923], ["O", 0.2456, 0.8966, 0.5482], ["N", 0.4976, 0.7532, 0.9274], ["O", 0.262, 0.7471, 0.007], ["N", 0.0635, 0.7295, 0.1343], ["N", 0.3738, 0.4868, 0.991], ["O", 0.8538, 0.9776, 0.8976], ["Ga", 0.5093, 0.5946, 0.9731], ["O", 0.0474, 0.9098, 0.7539], ["Ga", 0.7991, 0.1402, 0.3599], ["Ga", 0.222, 0.446, 0.2993], ["Ga", 0.3477, 0.3435, 0.0658], ["Ga", 0.016, 0.5306, 0.4209], ["O", 0.2732, 0.5076, 0.427], ["N", 0.6666, 0.3243, 0.718], ["O", 0.6815, 0.3742, 0.472], ["O", 0.4732, 0.6113, 0.3283], ["Ga", 0.302, 0.7892, 0.6405], ["Ga", 0.7811, 0.9862, 0.5618], ["O", 0.5701, 0.8436, 0.3465], ["Ga", 0.614, 0.418, 0.1412], ["O", 0.7925, 0.1288, 0.0876], ["O", 0.667, 0.6244, 0.414], ["Ga", 0.8165, 0.6335, 0.3638], ["O", 0.5981, 0.1312, 0.8608], ["O", 0.495, 0.8137, 0.1512], ["O", 0.4562, 0.4134, 0.521], ["Ga", 0.5197, 0.2275, 0.2536], ["Ga", 0.8986, 0.2164, 0.6056], ["O", 0.7116, 0.7437, 0.8278], ["Ga", 0.6625, 0.2557, 0.5667], ["O", 0.5422, 0.7634, 0.642], ["N", 0.7594, 0.4, 0.0955], ["Ga", 0.8911, 0.8966, 0.7696], ["O", 0.1368, 0.3145, 0.363], ["O", 0.1812, 0.6833, 0.6701], ["Ga", 0.3966, 0.4467, 0.8329], ["O", 0.9146, 0.1479, 0.7424], ["Ga", 0.0612, 0.7306, 0.753], ["Sc", 0.4588, 0.1393, 0.9676], ["Sc", 0.5555, 0.4793, 0.412], ["O", 0.0337, 0.1769, 0.5501], ["Ga", 0.5421, 0.2352, 0.7565], ["N", 0.9556, 0.9168, 0.1195], ["O", 0.2264, 0.3611, 0.1667], ["Ga", 0.8447, 0.2765, 0.0629], ["Ga", 0.0306, 0.1996, 0.8326], ["O", 0.1832, 0.9689, 0.9707], ["O", 0.0807, 0.921, 0.3547], ["O", 0.0426, 0.3515, 0.8003], ["Ga", 0.4743, 0.9256, 0.257], ["O", 0.0475, 0.7535, 0.9084], ["N", 0.118, 0.5165, 0.0062], ["N", 0.2533, 0.4406, 0.7564], ["O", 0.6766, 0.1974, 0.2758], ["O", 0.0276, 0.5646, 0.7823], ["Ga", 0.7854, 0.4645, 0.5437]]}, "structure_after_r2scan": {"lattice_angstrom": [[12.066, -0.078, 0.049], [-0.078, 11.656, -0.152], [0.049, -0.152, 12.031]], "sites_fractional": [["O", 0.5451, 0.3861, 0.2751], ["O", 0.28, 0.2682, 0.5809], ["Ga", 0.416, 0.2665, 0.5066], ["N", 0.08, 0.5237, 0.2778], ["O", 0.3327, 0.9596, 0.3091], ["Ga", 0.0315, 0.0435, 0.4512], ["O", 0.3938, 0.208, 0.3534], ["O", 0.2328, 0.7405, 0.3579], ["O", 0.8394, 0.2571, 0.9068], ["Ga", 0.2727, 0.1067, 0.3007], ["O", 0.494, 0.2807, 0.0961], ["Ga", 0.8115, 0.362, 0.7979], ["O", 0.6846, 0.9395, 0.0717], ["Ga", 0.8396, 0.982, 0.0444], ["O", 0.0458, 0.1735, 0.9753], ["Ga", 0.7557, 0.5373, 0.0107], ["O", 0.4396, 0.9732, 0.9811], ["Ga", 0.1346, 0.4688, 0.8532], ["Ga", 0.1706, 0.1197, 0.0388], ["O", 0.3557, 0.6711, 0.5547], ["Ga", 0.1506, 0.6696, 0.2448], ["Ga", 0.8021, 0.6476, 0.7613], ["Ga", 0.3593, 0.8362, 0.9128], ["Ga", 0.5631, 0.7222, 0.7867], ["O", 0.3036, 0.1994, 0.0128], ["N", 0.1516, 0.1082, 0.1955], ["Ga", 0.3473, 0.6478, 0.4023], ["N", 0.5192, 0.5479, 0.8126], ["N", 0.9547, 0.1203, 0.3272], ["Ga", 0.0158, 0.635, 0.0027], ["Ga", 0.0806, 0.4343, 0.135], ["N", 0.7748, 0.511, 0.8505], ["O", 0.8665, 0.4836, 0.41], ["N", 0.7835, 0.7339, 0.2546], ["O", 0.0864, 0.4815, 0.5493], ["N", 0.8745, 0.3734, 0.6417], ["O", 0.5208, 0.0665, 0.1998], ["O", 0.1899, 0.0948, 0.431], ["Ga", 0.1193, 0.8385, 0.0265], ["Ga", 0.642, 0.4836, 0.7444], ["Ga", 0.0048, 0.451, 0.6767], ["Ga", 0.6782, 0.0632, 0.182], ["O", 0.7673, 0.9804, 0.7113], ["Ga", 0.2732, 0.2747, 0.7408], ["Sc", 0.1869, 0.9838, 0.7938], ["Ga", 0.0248, 0.9982, 0.2295], ["Ga", 0.0532, 0.2265, 0.259], ["N", 0.7196, 0.5786, 0.6326], ["O", 0.9823, 0.3141, 0.1526], ["O", 0.2766, 0.589, 0.1963], ["N", 0.3129, 0.8755, 0.7748], ["O", 0.7573, 0.9948, 0.298], ["N", 0.7772, 0.1444, 0.5205], ["Sc", 0.5843, 0.6909, 0.2372], ["Ga", 0.267, 0.5962, 0.0446], ["Ga", 0.7262, 0.8538, 0.3527], ["O", 0.1753, 0.1575, 0.7727], ["O", 0.9396, 0.9523, 0.5378], ["O", 0.9522, 0.6814, 0.4396], ["O", 0.8702, 0.6457, 0.0447], ["Sc", 0.2485, 0.5412, 0.599], ["N", 0.6095, 0.5738, 0.0887], ["Ga", 0.1618, 0.2397, 0.4925], ["N", 0.91, 0.7504, 0.6973], ["Ga", 0.9061, 0.7648, 0.1601], ["Ga", 0.657, 0.7107, 0.5582], ["Ga", 0.5536, 0.87, 0.0216], ["N", 0.41, 0.275, 0.8205], ["Ga", 0.2222, 0.8924, 0.4067], ["Sc", 0.7647, 0.1073, 0.8334], ["N", 0.7561, 0.8315, 0.5054], ["Ga", 0.9089, 0.7912, 0.544], ["O", 0.5204, 0.1868, 0.589], ["O", 0.2426, 0.904, 0.552], ["N", 0.4941, 0.7527, 0.9271], ["O", 0.2602, 0.7507, 0.0053], ["N", 0.0642, 0.7295, 0.1357], ["N", 0.3738, 0.4888, 0.9897], ["O", 0.8533, 0.9817, 0.8971], ["Ga", 0.5087, 0.5943, 0.9731], ["O", 0.0483, 0.9108, 0.7552], ["Ga", 0.8005, 0.1399, 0.3603], ["Ga", 0.2212, 0.4465, 0.3], ["Ga", 0.3486, 0.347, 0.0663], ["Ga", 0.0159, 0.5289, 0.4206], ["O", 0.2766, 0.5066, 0.4265], ["N", 0.6687, 0.3159, 0.7192], ["O", 0.6783, 0.3714, 0.4744], ["O", 0.4737, 0.6119, 0.3312], ["Ga", 0.2985, 0.7951, 0.6411], ["Ga", 0.782, 0.9852, 0.5628], ["O", 0.5722, 0.8458, 0.3468], ["Ga", 0.6116, 0.4144, 0.1371], ["O", 0.7945, 0.1291, 0.0919], ["O", 0.6686, 0.621, 0.4148], ["Ga", 0.8167, 0.6275, 0.3626], ["O", 0.5958, 0.1295, 0.8603], ["O", 0.4957, 0.8106, 0.1534], ["O", 0.4561, 0.4151, 0.5253], ["Ga", 0.5217, 0.2267, 0.2563], ["Ga", 0.8994, 0.215, 0.6058], ["O", 0.7073, 0.7456, 0.8307], ["Ga", 0.6625, 0.2507, 0.5666], ["O", 0.5451, 0.7629, 0.6443], ["N", 0.7581, 0.4011, 0.0953], ["Ga", 0.8931, 0.902, 0.7678], ["O", 0.1385, 0.3143, 0.3627], ["O", 0.1783, 0.6863, 0.6685], ["Ga", 0.3965, 0.4457, 0.8316], ["O", 0.9137, 0.1462, 0.7407], ["Ga", 0.0585, 0.7316, 0.7537], ["Sc", 0.4584, 0.1418, 0.9649], ["Sc", 0.5551, 0.4795, 0.4156], ["O", 0.0342, 0.181, 0.548], ["Ga", 0.5396, 0.2285, 0.7525], ["N", 0.9536, 0.9158, 0.1159], ["O", 0.2278, 0.3616, 0.1657], ["Ga", 0.8462, 0.2779, 0.0643], ["Ga", 0.0299, 0.1981, 0.83], ["O", 0.1818, 0.9718, 0.9702], ["O", 0.0789, 0.9177, 0.3518], ["O", 0.0439, 0.3506, 0.7935], ["Ga", 0.4739, 0.9248, 0.2612], ["O", 0.0479, 0.7542, 0.9099], ["N", 0.1196, 0.5145, 0.0045], ["N", 0.2559, 0.4431, 0.7553], ["O", 0.6778, 0.197, 0.281], ["O", 0.0296, 0.5654, 0.7834], ["Ga", 0.786, 0.4618, 0.5434]]}, "run_times": ["r²SCAN and HSE06 on the channel's crystal in our DFT code (8 atoms): 8 s on 16 vCPUs (Intel Xeon).", "melt, quench and vibrations of the glass with PET-MAD, 6 runs (129 atoms): 952 to 2,418 s each on 4 vCPUs (AMD EPYC, Intel Xeon).", "r²SCAN relaxation of the glass in our DFT code, 6 runs (129 atoms): 241 to 746 s each on 16 vCPUs (AMD EPYC, Intel Xeon).", "levels of the glass in our DFT code, once with HSE06 and twice with dielectric-dependent PBE0, 6 runs (129 atoms): 669 to 1,073 s each on 16 vCPUs (AMD EPYC, Intel Xeon).", "melt and quench of the insulator on the channel with PET-MAD, 10 runs (296 atoms): 931 to 2,031 s each on 16 vCPUs (AMD EPYC, Intel Xeon).", "r²SCAN relaxation of the stack in our DFT code, 10 runs (392 atoms): 174 to 614 s each on 16 vCPUs (AMD EPYC, Intel Xeon)."]}